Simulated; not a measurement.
{"formula": "Cr", "space_group": "Im-3m", "property": "the elastic constants, and the bulk, shear and Young's moduli, in a hybrid", "method": {"name": "small strains in a hybrid, starting from the crystal as relaxed in HSEsol", "program": "dft", "run_in": "HSEsol", "in_general": "The crystal is strained slightly along each independent direction, in the hybrid that relaxed it and its own magnetic order. Each cell's atoms are relaxed on a coarse k-mesh, and r²SCAN's change of stress on a fine one corrects for that, except in a magnetic or correlated insulator, or where a strain nearly closes r²SCAN's gap. The moduli are Hill's means at 0 K. The DFT code relaxes the crystal and each strained cell's atoms, and gives the stresses. Our own scripts combine them and fit the constants."}, "caution": "Some of these results are doubtful; see the notes after them.", "structure": {"cell": {"a": 3.004}, "sites": [["Cr", "2a", 0, 0, 0]], "relaxed_in": "HSEsol", "starting_structure": "a measured one from the Crystallography Open Database"}, "values": {"bulk_modulus_in_GPa": 110, "shear_modulus_in_GPa": 117, "Young's_modulus_in_GPa": 259}, "notes_on_the_results": {"notes": ["The DFT code strained the relaxed crystal in HSEsol. Its largest moment is 3.06 μB. Its stresses are corrected for a coarse k-mesh by runs of r²SCAN. r²SCAN has next to no gap there, so that correction is rough. HSE06 is poor for d metals. In a magnetic alloy or element, HSEsol has several states of the d orbitals, and one of lower symmetry may lie below this one. In our tests in HSE06 one did in four of eight such metals, by 0.04 to 0.21 eV per atom.", "Elastic constants in GPa (atoms relaxed under strains of about 2%): C₁₁ = 274, C₁₂ = 27.7, C₄₄ = 113.", "A polycrystal, by Hill's mean: bulk modulus 110 GPa, shear modulus 117 GPa, Young's modulus 259 GPa, Poisson's ratio 0.11.", "With 2,000 k-points on the coarse mesh in place of 1,458, the bulk and shear moduli are 110 and 117 GPa, and single strains' stiffnesses move by up to 1%.", "Held at the hybrid's lattice and not its own, and with its atoms relaxed, r²SCAN gives a bulk modulus of 92.0 GPa and a shear modulus of 112 GPa."], "on_the_method": {"caveats": ["The DFT code strained the relaxed crystal in HSEsol. Its largest moment is 3.06 μB. Its stresses are corrected for a coarse k-mesh by runs of r²SCAN.", "With 2,000 k-points on the coarse mesh in place of 1,458, the bulk and shear moduli are 110 and 117 GPa, and single strains' stiffnesses move by up to 1%.", "r²SCAN has next to no gap there, so that correction is rough. HSE06 is poor for d metals. In a magnetic alloy or element, HSEsol has several states of the d orbitals, and one of lower symmetry may lie below this one. In our tests in HSE06 one did in four of eight such metals, by 0.04 to 0.21 eV per atom."]}}, "run_times": {"this_calculation": ["r²SCAN relaxation in a fixed cell for the elastic constants, 3 runs (2 atoms, 27×27×27 k-mesh, spin-polarised, 1 step): 8 to 33 s each on 16 vCPUs, summing to 55 s.", "HSEsol relaxation in a fixed cell for the elastic constants, 3 runs (2 atoms, 1,458 k-points, spin-polarised, 1 step): 1.9 to 2.9 min each on 16 vCPUs (Intel Xeon), summing to 7.4 min.", "r²SCAN single point for the elastic constants, 6 runs (2 atoms, spin-polarised): from 2 s (1,458 k-points) to 9 s (27×27×27 k-mesh) on 4 vCPUs (Intel Xeon), summing to 36 s.", "r²SCAN single point for the elastic constants, 2 runs (2 atoms, 27×27×27 k-mesh, spin-polarised): 9 to 10 s each on 16 vCPUs (AMD EPYC).", "HSEsol single point for the elastic constants, 2 runs (2 atoms, 2,000 k-points, spin-polarised): 3.0 to 3.5 min each on 16 vCPUs.", "Together these used 4.1 vCPU-hours."]}}